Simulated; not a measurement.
{"formula": "FeIr2Pt", "space_group": "I-4m2", "property": "orbital make-up of the electronic states", "method": {"name": "r²SCAN, with Löwdin's projections of the states", "program": "our DFT code", "known_error": "In our tests on 61 crystals, our DFT code and VASP agreed within 0.05 eV on a centre and 1 point on a share nine times in ten, but another choice of orbitals often changes a share by 10 to 60% of itself, and typically moves a centre by 0.1 eV, or by 0.3 for an early metal's d and 0.7 for a metal's p."}, "notes": ["Our DFT code projects the states on free atoms' orbitals, made orthogonal by Löwdin's method, and our own script averages over energy, so counts and shares are approximate.", "A shell's centre is the mean energy of the middle 80% of its filled states, over all its element's atoms, and its marks are the means around their 10% and 90% points. Its count includes its share of the bonds, so a formally empty shell has one too.", "Energies are from the Fermi level, and states are counted down to −12 eV. A shell may have gaps between its marks, so its centre is a mean and needn't be a level. Weight in a distant band can pull a mark far out, and the centre too.", "Densities of states are of both spins, and are converged to about 5%, except beside narrow peaks and in dips. Those at the Fermi level are averaged over about 0.1 eV, so beside a steep edge they take in its tail.", "The rest of the states lies in shells that aren't named, such as most elements' outer s, or in no orbital, as between the atoms. Most metals' empty p shells aren't projected on, so their neighbours' counts and shares take in part of that weight.", "These states are calculated without spin–orbit coupling, which would split Ir 5d and Pt 5d.", "The remaining notes are on the crystal's structure and ground state.", "r²SCAN puts the magnetic metals Cr, Fe and Co too low in energy beside many of their compounds, so one that has been made can seem unstable, most of all where that element is among its competing phases.", "r²SCAN can give a metal moments that are too large, or that the real one lacks, and can choose the wrong order."], "structure": {"cell": {"a": 3.837, "c": 7.642}, "sites": [["Fe", "2a", 0, 0, 0], ["Ir", "2b", 0, 0, 0.5], ["Ir", "2c", 0, 0.5, 0.25], ["Pt", "2d", 0, 0.5, 0.75]], "relaxed_in": "r²SCAN", "starting_structure": "a calculated one from the Alexandria database"}, "values": {"filled_shells": {"Fe 3d": {"electrons_per_atom": 6.5, "centre_eV": -3.72, "lower_mark_eV": -6.1, "upper_mark_eV": -1.1}, "Ir 5d": {"electrons_per_atom": 8.0, "centre_eV": -3.56, "lower_mark_eV": -6.5, "upper_mark_eV": -0.9}, "Pt 5d": {"electrons_per_atom": 8.9, "centre_eV": -4.39, "lower_mark_eV": -6.7, "upper_mark_eV": -1.5}}, "states_at_the_fermi_level_per_eV_per_atom": 0.62, "mean_states_per_eV_per_atom_in_ranges_from_the_fermi_level": {"−1.5 to 0 eV": 0.89, "−0.3 to 0 eV": 0.58, "0 to 0.3 eV": 0.84, "0 to 1.5 eV": 1.03}, "shares_at_the_fermi_level_percent": {"Ir 5d": 57, "Fe 3d": 21, "Pt 5d": 15, "the rest": 8}, "states_at_the_fermi_level_per_eV_per_atom_of_its_element": {"Fe 3d": 0.52, "Ir 5d": 0.71, "Pt 5d": 0.36}}, "ground_state": {"method": "r²SCAN", "program": "our DFT code", "energy_above_hull_meV_per_atom": 73, "magnetic_order": "ferromagnetic"}, "notes_on_the_results": {"notes": ["Within 1.5 eV of the Fermi level the density of states, per eV and atom and averaged over about 0.1 eV, is highest (1.21) at −1.40 eV. Within 1.5 eV of the Fermi level it is lowest (0.58) at −0.10 eV."]}, "run_times": {"this_property": ["Our DFT code, r²SCAN single point with density of states (4 atoms, 10×10×10 k-mesh, 19×19×19 k-mesh for the density of states, spin-polarised): 42 s on 16 vCPUs (Intel Xeon)."]}}